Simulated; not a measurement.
{"material": "PbSnO₃/SrHf₀.₂₅Ti₀.₇₅O₃ on SrHf₀.₂₅Ti₀.₇₅O₃(001)", "family": "junctions of perovskite oxides", "design": {"substrate": "SrHf0.25Ti0.75O3", "face": "001", "first": "PbSnO3", "second": "SrHf0.25Ti0.75O3"}, "junction": "PbSnO₃/SrHf₀.₂₅Ti₀.₇₅O₃ on SrHf₀.₂₅Ti₀.₇₅O₃(001)", "structure": "perovskite", "substrate": "SrHf₀.₂₅Ti₀.₇₅O₃", "face": "(001)", "method": {"program": "dft", "version": "0.2.0 for most permittivities and relaxations of superlattices", "settings": "PAW at 520 eV. Each layer is relaxed in r²SCAN as a strained bulk crystal. Its band edges are those of a dielectric-dependent hybrid, which is PBE0 with its share of exact exchange set once to the inverse of the layer's electronic permittivity in r²SCAN. r²SCAN adds the shifts from a finer k-mesh and from spin–orbit coupling. The potentials at the atoms of an r²SCAN superlattice line up the two layers, whose middles are held while the interfaces relax, and the barriers are the mean of its two interfaces'."}, "check_against_measurements": {"summary": "The barrier for holes was compared with five measured junctions (Schafranek et al., 2011; Treske et al., 2015; Baniecki et al., 2017; Kim et al., 2019; Hoffmann et al., 2026), which are too few for a verdict. Two of the five are photoemission values that their authors think 0.3 and 0.4 eV too small, and two more junctions were left out since laboratories disagree. Its mean error was 0.58 eV in a value, more than the measured values' mean size of 0.34 eV, and 0.43 eV in a change between two junctions, which beats predicting no change (0.73 eV) only through one of the five. Two barriers calculated as 1.1 eV were measured as 0.16 and 0.30 eV, and one calculated as −0.54 eV as 0.15 eV. HSE06, which hadn't been chosen beforehand, did better on the same five, with 0.37 eV in a value and 0.16 eV in a change. The barrier for electrons did worse than predicting no change, with a mean error of 1.2 eV on six junctions, whose values were derived from valence offsets and gaps, or from tunnelling fits that their authors call underestimates (Kim et al., 2017 and 2019; Cho et al., 2021). Alloys and the gaps are unchecked.", "properties": {"barrier for holes": {"bar": "missed, with too few cases, an error in a change of 0.43 eV, against a bar of 0.35 and 0.73 for predicting no change, and an error in a value of 0.58 eV, against a bar of 0.17", "least_change_taken_as_resolved": "0.75 eV"}}, "failed": {"barrier for electrons": "an error in a change of 0.83 eV, against a bar of 0.13 and 0.27 for predicting no change"}}, "warnings": "An alloy is one small ordered cell, the interfaces are undoped, and the atoms don't vibrate. Whether a layer could be grown, or would relax its strain, separate or take another structure, is untested. Each bulk layer keeps a centre of inversion, so a ferroelectric is calculated unpolarised. The superlattice's free planes can polarise. In five junctions with a titanate, barring their moves in the plane changed the r²SCAN line-up by up to 0.05 eV. Relaxed in the DFT code's r²SCAN, eleven alloys' lattice constants lay from 0.1% below to 0.8% above the interpolated ones, so an alloy's strains can be out by that much. Two B cations in equal amounts are in rock-salt order, whose gap may be far from a random alloy's. The layers share an AO plane at one interface and a BO₂ plane at the other, and the barriers are the mean of the two. Those planes leave no charge even where the cations' valences differ, so any electron gas is left out.", "definitions": "The barrier for electrons is the second layer's conduction edge less the first's, and that for holes is the first's valence edge less the second's. Of the four methods, the last is the result, and the only one that the check against measurements speaks of. The substrate only sets the lattice in the plane. Strain is positive under tension, against a lattice that in an alloy is interpolated linearly between calculated ones.", "barriers_from_the_first_layer_into_the_second_eV": {"r²SCAN": {"electrons": -0.4, "holes": 0.345}, "HSE06": {"electrons": -0.155, "holes": 0.529}, "dielectric-dependent hybrid": {"electrons": -0.115, "holes": 0.563}, "that hybrid with spin–orbit coupling": {"electrons": -0.093, "holes": 0.552}}, "calculated_alignment": "between straddling and staggered, as one barrier is under 0.1 eV", "layers": [{"material": "PbSnO₃", "is_an_ordered_model_of_an_alloy": false, "strains_along_the_cell_vectors_in_the_plane_percent": [-2.97, -2.97], "principal_strains_in_the_plane_percent": [-2.97, -2.97], "strain_along_the_growth_percent": 3.46, "mean_bonds_A": {"Sn–O": 2.053}, "mean_B_O_B_angles_degrees": {"in the plane": 155.5, "across the plane": 169.9}, "electronic_permittivity_r2scan": 5.58, "share_of_exact_exchange": 0.179, "orbitals_of_the_edges_r2scan": {"valence": {"O 2s": 0.007, "O 2p": 0.704, "Sn 5p": 0.011, "Pb 6s": 0.273}, "conduction": {"O 2s": 0.138, "O 2p": 0.237, "Sn 5s": 0.584, "Pb 6s": 0.04}}, "gap_eV": {"r²SCAN": 2.438, "HSE06": 3.103, "dielectric-dependent hybrid": 3.248, "that hybrid with spin–orbit coupling": 3.231}, "structure_before_relaxing_A": {"symbols": ["O", "O", "O", "O", "O", "O", "O", "O", "O", "O", "O", "O", "Sn", "Sn", "Sn", "Sn", "Pb", "Pb", "Pb", "Pb"], "cell": [[5.588, 0.0, 0.0], [0.0, 5.588, 0.0], [0.0, 0.0, 8.292628]], "positions": [[1.2573, 1.5367, -0.207327], [4.0513, 1.2573, 0.207327], [1.5367, 4.3307, -0.207327], [4.3307, 4.0513, 0.207327], [0.279384, 0.0, 2.073157], [2.514616, 2.794, 2.073157], [1.5367, 1.2573, 4.353641], [4.3307, 1.5367, 3.938987], [1.2573, 4.0513, 4.353641], [4.0513, 4.3307, 3.938987], [-0.279384, 0.0, 6.219471], [3.073384, 2.794, 6.219471], [0.0, 0.0, 0.0], [2.794, 2.794, 0.0], [0.0, 0.0, 4.146314], [2.794, 2.794, 4.146314], [2.794, 0.0, 2.073157], [0.0, 2.794, 2.073157], [2.794, 0.0, 6.219471], [0.0, 2.794, 6.219471]]}, "structure_after_relaxing_A": {"symbols": ["O", "O", "O", "O", "O", "O", "O", "O", "O", "O", "O", "O", "Sn", "Sn", "Sn", "Sn", "Pb", "Pb", "Pb", "Pb"], "cell": [[5.588, 0.0, 0.0], [0.0, 5.588, 0.0], [0.0, -0.063043, 8.425521]], "positions": [[1.09772, 1.631935, 8.345932], [3.89172, 1.099022, 0.079589], [1.69628, 4.425935, 8.345932], [4.49028, 3.893022, 0.079589], [0.187045, -0.015761, 2.10638], [2.606955, 2.778239, 2.10638], [1.69628, 1.0675, 4.292349], [4.49028, 1.663457, 4.133172], [1.09772, 3.8615, 4.292349], [3.89172, 4.457457, 4.133172], [5.400955, -0.047282, 6.319141], [2.981045, 2.746718, 6.319141], [0.0, -0.0, 0.0], [2.794, 2.794, 0.0], [0.0, -0.031522, 4.21276], [2.794, 2.762478, 4.21276], [2.735883, -0.015761, 2.10638], [0.058117, 2.778239, 2.10638], [2.852117, -0.047282, 6.319141], [-0.058117, 2.746718, 6.319141]]}}, {"material": "SrHf₀.₂₅Ti₀.₇₅O₃", "is_an_ordered_model_of_an_alloy": true, "strains_along_the_cell_vectors_in_the_plane_percent": [0.0, 0.0], "principal_strains_in_the_plane_percent": [0.0, 0.0], "strain_along_the_growth_percent": 0.5, "mean_bonds_A": {"Hf–O": 2.058, "Ti–O": 1.968}, "mean_B_O_B_angles_degrees": {"in the plane": 167.2, "across the plane": 174.1}, "electronic_permittivity_r2scan": 5.19, "share_of_exact_exchange": 0.193, "orbitals_of_the_edges_r2scan": {"valence": {"O 2p": 0.996}, "conduction": {"Ti 3d": 0.996}}, "gap_eV": {"r²SCAN": 2.384, "HSE06": 3.477, "dielectric-dependent hybrid": 3.696, "that hybrid with spin–orbit coupling": 3.691}, "structure_before_relaxing_A": {"symbols": ["O", "O", "O", "O", "O", "O", "O", "O", "O", "O", "O", "O", "Hf", "Ti", "Ti", "Ti", "Sr", "Sr", "Sr", "Sr"], "cell": [[5.588, 0.0, 0.0], [0.0, 5.588, 0.0], [0.0, 0.0, 7.902]], "positions": [[1.2573, 1.5367, -0.197566], [4.0513, 1.2573, 0.197566], [1.5367, 4.3307, -0.197566], [4.3307, 4.0513, 0.197566], [0.279378, 0.0, 1.9755], [2.514622, 2.794, 1.9755], [1.2573, 1.5367, 4.148566], [4.0513, 1.2573, 3.753434], [1.5367, 4.3307, 4.148566], [4.3307, 4.0513, 3.753434], [-0.279378, 0.0, 5.9265], [3.073378, 2.794, 5.9265], [0.0, 0.0, 0.0], [2.794, 2.794, 0.0], [0.0, 0.0, 3.951], [2.794, 2.794, 3.951], [2.794, 0.0, 1.9755], [0.0, 2.794, 1.9755], [2.794, 0.0, 5.9265], [0.0, 2.794, 5.9265]]}, "structure_after_relaxing_A": {"symbols": ["O", "O", "O", "O", "O", "O", "O", "O", "O", "O", "O", "O", "Hf", "Ti", "Ti", "Ti", "Sr", "Sr", "Sr", "Sr"], "cell": [[5.588, 0.0, 0.0], [0.0, 5.588, 0.0], [0.002628, -0.016954, 7.94114]], "positions": [[1.201137, 1.659206, 7.871643], [3.911655, 1.19811, 0.067652], [1.678972, 4.372936, 7.873487], [4.38949, 3.91184, 0.069496], [0.105548, -0.000423, 2.048456], [2.696877, 2.796203, 2.004028], [1.452285, 1.336286, 4.03766], [4.244799, 1.442674, 3.902929], [1.345829, 4.128372, 4.03821], [4.138342, 4.23476, 3.90348], [5.48508, -0.016531, 5.892684], [2.89375, 2.774843, 5.937112], [-0.0, 0.0, -0.0], [2.794, 2.794, -0.0], [0.001314, -0.008477, 3.97057], [2.795314, 2.785523, 3.97057], [2.788989, -0.017895, 2.052756], [0.007985, 2.779866, 2.053152], [2.801638, 0.000941, 5.888384], [-0.005358, 2.79118, 5.887988]]}}], "superlattice": {"thicknesses_A": {"PbSnO₃": 23.2, "SrHf₀.₂₅Ti₀.₇₅O₃": 25.8}, "atoms_held": [1, 3, 6, 8, 11, 14, 17, 20, 23, 26, 29, 31, 34, 36, 39, 42, 45, 48, 51, 53, 56, 59, 63, 66, 70, 73, 76, 79, 82, 85, 89, 92, 95, 98, 102, 105, 108, 111, 115, 118], "structure_before_relaxing_A": {"symbols": ["O", "O", "O", "O", "O", "O", "O", "O", "O", "O", "O", "O", "O", "O", "O", "O", "O", "O", "O", "O", "O", "O", "O", "O", "O", "O", "O", "O", "O", "O", "O", "O", "O", "Sn", "Sn", "Sn", "Sn", "Sn", "Sn", "Sn", "Sn", "Sn", "Sn", "Sn", "Pb", "Pb", "Pb", "Pb", "Pb", "Pb", "Pb", "Pb", "Pb", "Pb", "Pb", "O", "O", "O", "O", "O", "O", "O", "O", "O", "O", "O", "O", "O", "O", "O", "O", "O", "O", "O", "O", "O", "O", "O", "O", "O", "O", "O", "O", "O", "O", "O", "O", "O", "O", "O", "O", "O", "O", "O", "Hf", "Hf", "Hf", "Ti", "Ti", "Ti", "Ti", "Ti", "Ti", "Ti", "Ti", "Ti", "Ti", "Sr", "Sr", "Sr", "Sr", "Sr", "Sr", "Sr", "Sr", "Sr", "Sr", "Sr", "Sr", "Sr"], "cell": [[5.588, 0.0, 0.0], [0.0, 5.588, 0.0], [0.008541, -0.228469, 48.978888]], "positions": [[1.106261, 1.466509, 48.899299], [1.09772, 1.631935, 8.345932], [1.09772, 1.568892, 16.771453], [3.89172, 1.035979, 8.50511], [3.89172, 0.972936, 16.930631], [1.704821, 4.260509, 48.899299], [1.69628, 4.425935, 8.345932], [1.69628, 4.362892, 16.771453], [4.49028, 3.829979, 8.50511], [4.49028, 3.766936, 16.930631], [0.187045, 5.572239, 2.10638], [0.187045, 5.509196, 10.531901], [0.187045, 5.446153, 18.957422], [2.606955, 2.778239, 2.10638], [2.606955, 2.715196, 10.531901], [2.606955, 2.652153, 18.957422], [1.69628, 1.0675, 4.292349], [1.69628, 1.004457, 12.71787], [1.69628, 0.941414, 21.143391], [4.49028, 1.663457, 4.133172], [4.49028, 1.600414, 12.558693], [4.49028, 1.537371, 20.984214], [1.09772, 3.8615, 4.292349], [1.09772, 3.798457, 12.71787], [1.09772, 3.735414, 21.143391], [3.89172, 4.457457, 4.133172], [3.89172, 4.394414, 12.558693], [3.89172, 4.331371, 20.984214], [5.400955, 5.540718, 6.319141], [5.400955, 5.477675, 14.744662], [2.981045, 2.746718, 6.319141], [2.981045, 2.683675, 14.744662], [2.981045, 2.620632, 23.170183], [0.0, 0.0, 0.0], [5.588, 5.524957, 8.425521], [5.588, 5.461914, 16.851042], [2.794, 2.730957, 8.425521], [2.794, 2.667914, 16.851042], [5.588, 5.556478, 4.21276], [5.588, 5.493435, 12.638281], [5.588, 5.430392, 21.063802], [2.794, 2.762478, 4.21276], [2.794, 2.699435, 12.638281], [2.794, 2.636392, 21.063802], [2.735883, 5.572239, 2.10638], [2.735883, 5.509196, 10.531901], [2.735883, 5.446153, 18.957422], [0.058117, 2.778239, 2.10638], [0.058117, 2.715196, 10.531901], [0.058117, 2.652153, 18.957422], [2.852117, 5.540718, 6.319141], [2.852117, 5.477675, 14.744662], [5.529883, 2.746718, 6.319141], [5.529883, 2.683675, 14.744662], [5.529883, 2.620632, 23.170183], [1.199166, 1.498553, 25.085971], [1.201794, 1.481599, 33.027111], [1.204422, 1.464645, 40.968251], [3.912312, 1.020503, 25.22312], [3.91494, 1.003549, 33.16426], [3.917568, 0.986595, 41.1054], [3.911655, 1.19811, 0.067652], [1.677001, 4.212283, 25.087815], [1.679629, 4.195329, 33.028955], [1.682257, 4.178375, 40.970095], [4.390147, 3.734233, 25.224964], [4.392775, 3.717279, 33.166104], [4.395403, 3.700325, 41.107244], [4.38949, 3.91184, 0.069496], [0.106205, 5.40997, 27.203924], [0.108833, 5.393016, 35.145064], [0.111461, 5.376062, 43.086204], [2.697534, 2.618596, 27.159496], [2.700162, 2.601642, 35.100636], [2.70279, 2.584688, 43.041776], [1.452942, 1.158679, 29.193128], [1.45557, 1.141725, 37.134268], [1.458198, 1.124771, 45.075408], [4.245456, 1.265067, 29.058397], [4.248084, 1.248113, 36.999537], [4.250712, 1.231159, 44.940677], [1.346486, 3.950765, 29.193678], [1.349114, 3.933811, 37.134818], [1.351742, 3.916857, 45.075958], [4.138999, 4.057153, 29.058948], [4.141627, 4.040199, 37.000088], [4.144255, 4.023245, 44.941228], [5.483109, 5.410816, 23.107012], [5.485737, 5.393862, 31.048152], [5.488365, 5.376908, 38.989292], [5.490993, 5.359954, 46.930432], [2.894407, 2.597236, 31.09258], [2.897035, 2.580282, 39.03372], [2.899663, 2.563328, 46.97486], [5.588657, 5.410393, 25.155468], [5.591285, 5.393439, 33.096608], [5.593913, 5.376485, 41.037748], [2.794657, 2.616393, 25.155468], [2.797285, 2.599439, 33.096608], [2.799913, 2.582485, 41.037748], [2.794, 2.794, 0.0], [5.589971, 5.401916, 29.126038], [5.592599, 5.384962, 37.067178], [5.595227, 5.368008, 45.008318], [2.795971, 2.607916, 29.126038], [2.798599, 2.590962, 37.067178], [2.801227, 2.574008, 45.008318], [2.789646, 5.392498, 27.208224], [2.792274, 5.375544, 35.149364], [2.794902, 5.35859, 43.090504], [0.008642, 2.602259, 27.20862], [0.01127, 2.585305, 35.14976], [0.013898, 2.568351, 43.0909], [2.799667, 5.428288, 23.102712], [2.802295, 5.411334, 31.043852], [2.804923, 5.39438, 38.984992], [2.807551, -0.210574, 46.926132], [5.583299, 2.613573, 31.043456], [5.585927, 2.596619, 38.984596], [5.588555, 2.579665, 46.925736]]}, "structure_after_relaxing_A": {"symbols": ["O", "O", "O", "O", "O", "O", "O", "O", "O", "O", "O", "O", "O", "O", "O", "O", "O", "O", "O", "O", "O", "O", "O", "O", "O", "O", "O", "O", "O", "O", "O", "O", "O", "Sn", "Sn", "Sn", "Sn", "Sn", "Sn", "Sn", "Sn", "Sn", "Sn", "Sn", "Pb", "Pb", "Pb", "Pb", "Pb", "Pb", "Pb", "Pb", "Pb", "Pb", "Pb", "O", "O", "O", "O", "O", "O", "O", "O", "O", "O", "O", "O", "O", "O", "O", "O", "O", "O", "O", "O", "O", "O", "O", "O", "O", "O", "O", "O", "O", "O", "O", "O", "O", "O", "O", "O", "O", "O", "O", "Hf", "Hf", "Hf", "Ti", "Ti", "Ti", "Ti", "Ti", "Ti", "Ti", "Ti", "Ti", "Ti", "Sr", "Sr", "Sr", "Sr", "Sr", "Sr", "Sr", "Sr", "Sr", "Sr", "Sr", "Sr", "Sr"], "cell": [[5.588, 0.0, 0.0], [0.0, 5.588, 0.0], [0.008541, -0.228469, 48.978888]], "positions": [[1.259209, 1.384201, 48.918586], [1.09772, 1.631935, 8.345932], [1.09832, 1.568709, 16.795001], [3.89172, 1.035979, 8.50511], [3.896384, 0.976327, 16.940097], [1.617627, 4.103682, 48.848607], [1.69628, 4.425935, 8.345932], [1.694282, 4.361159, 16.748971], [4.49028, 3.829979, 8.50511], [4.495268, 3.762743, 16.913065], [0.172926, 5.452426, 2.104323], [0.187045, 5.509196, 10.531901], [0.170517, 5.364417, 18.94589], [2.636855, 2.892025, 2.064381], [2.606955, 2.715196, 10.531901], [2.611525, 2.742497, 18.954059], [1.720046, 1.044684, 4.216], [1.69628, 1.004457, 12.71787], [1.706523, 0.924812, 21.120077], [4.51753, 1.67575, 4.075348], [4.49028, 1.600414, 12.558693], [4.486138, 1.551087, 20.963256], [1.08902, 3.842233, 4.287081], [1.09772, 3.798457, 12.71787], [1.089539, 3.740202, 21.175418], [3.878316, 4.47805, 4.138724], [3.89172, 4.394414, 12.558693], [3.86159, 4.352622, 21.031731], [5.415215, 5.610719, 6.307285], [5.400955, 5.477675, 14.744662], [2.976415, 2.667991, 6.297625], [2.981045, 2.683675, 14.744662], [2.933492, 2.598918, 23.164145], [0.005084, 0.001, 0.04327], [5.588, 5.524957, 8.425521], [5.588492, 5.46301, 16.84264], [2.794, 2.730957, 8.425521], [2.79492, 2.667214, 16.8502], [5.595286, 5.553122, 4.205365], [5.588, 5.493435, 12.638281], [5.574352, 5.435578, 21.029163], [2.802484, 2.75681, 4.163978], [2.794, 2.699435, 12.638281], [2.782637, 2.63686, 21.066485], [2.7689, 5.486752, 2.060027], [2.735883, 5.509196, 10.531901], [2.739127, 5.409953, 18.975707], [0.094566, 2.814157, 2.046455], [0.058117, 2.715196, 10.531901], [0.054246, 2.686202, 18.935394], [2.844581, 5.576403, 6.297047], [2.852117, 5.477675, 14.744662], [5.528015, 2.714536, 6.306588], [5.529883, 2.683675, 14.744662], [5.503136, 2.603472, 23.149905], [1.227488, 1.470759, 25.149313], [1.201794, 1.481599, 33.027111], [1.206631, 1.464794, 40.983096], [3.923408, 1.035882, 25.268655], [3.91494, 1.003549, 33.16426], [3.91794, 0.9866, 41.117198], [3.976622, 1.249956, 0.076106], [1.667037, 4.207182, 25.115004], [1.679629, 4.195329, 33.028955], [1.685311, 4.178691, 40.972289], [4.357419, 3.764636, 25.279412], [4.392775, 3.717279, 33.166104], [4.398694, 3.69687, 41.106288], [4.339222, 3.975436, 0.025587], [0.104164, 5.404171, 27.210909], [0.108833, 5.393016, 35.145064], [0.107625, 5.354865, 43.105889], [2.68802, 2.62778, 27.175729], [2.700162, 2.601642, 35.100636], [2.709255, 2.602508, 43.056764], [1.446146, 1.163238, 29.200849], [1.45557, 1.141725, 37.134268], [1.465857, 1.123177, 45.074442], [4.238244, 1.263821, 29.062231], [4.248084, 1.248113, 36.999537], [4.254332, 1.233059, 44.94099], [1.345066, 3.953178, 29.207401], [1.349114, 3.933811, 37.134818], [1.358908, 3.916843, 45.111865], [4.136784, 4.055518, 29.071064], [4.141627, 4.040199, 37.000088], [4.14849, 4.019369, 44.98126], [5.467902, 5.472696, 23.095508], [5.48329, 5.397037, 31.051805], [5.488365, 5.376908, 38.989292], [5.490563, 5.399888, 46.964591], [2.893796, 2.594879, 31.098856], [2.897035, 2.580282, 39.03372], [2.902537, 2.526924, 46.998615], [5.579384, 5.406029, 25.154507], [5.591285, 5.393439, 33.096608], [5.594935, 5.375934, 41.050993], [2.777928, 2.614625, 25.194115], [2.797285, 2.599439, 33.096608], [2.80233, 2.58486, 41.035441], [2.812836, 2.781938, -0.028651], [5.586856, 5.401953, 29.126997], [5.592599, 5.384962, 37.067178], [5.60255, 5.369937, 45.048182], [2.791446, 2.60978, 29.140302], [2.798599, 2.590962, 37.067178], [2.810486, 2.570329, 45.006312], [2.784401, 5.39433, 27.221236], [2.792274, 5.375544, 35.149364], [2.797404, 5.356978, 43.109743], [0.000327, 2.601884, 27.22535], [0.01127, 2.585305, 35.14976], [0.016048, 2.571564, 43.108502], [2.784174, 5.422988, 23.163625], [2.801411, 5.41297, 31.047566], [2.804923, 5.39438, 38.984992], [2.813743, -0.215602, 46.959704], [5.580436, 2.613416, 31.048], [5.585927, 2.596619, 38.984596], [5.605764, 2.581355, 46.965558]]}}, "run_times": ["r²SCAN relaxation of a strained layer in the DFT code, 4 runs (20 atoms): 65 to 78 s each on 16 vCPUs (AMD EPYC, Intel Xeon).", "r²SCAN bands and permittivity of a strained layer in the DFT code, 2 runs (20 atoms): 98 to 102 s each on 16 vCPUs (AMD EPYC).", "r²SCAN, HSE06, dielectric-dependent hybrid and spin–orbit levels of a strained layer in the DFT code, 2 runs (20 atoms): 147 to 199 s each on 16 vCPUs (AMD EPYC, Intel Xeon).", "r²SCAN relaxation of the superlattice (120 atoms): 221 s on 16 vCPUs (AMD EPYC)."]}